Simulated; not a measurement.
{"subject": "Diffusion of one Al adatom at an A step (with a square microfacet), with Bi in every second site of its edge, of Al(111)", "series": ["Al adatoms at an A step (with a square microfacet) of Al(111), with a solute in its edge, in which the solute changes"], "substrate": "The cell has Al₇₈Bi₂ and one adatom, in 11.28 × 11.63 Å at 90°, and is 24.7 Å high. It was cut from the fcc crystal (a = 3.990 Å in r²SCAN+rVV10), with close-packed rows along x, and its lowest 40 atoms are held. The slab is the vicinal (3 2 2) face, whose straight steps have no kinks and lie only four or five rows apart. The added element's arrangement is a chosen model, and wasn't compared with others, such as mixed, clustered or misfitted ones. The clean slab was relaxed in each semilocal method, also from one random shake, which found nothing lower by over 0.02 eV. No other reconstruction was tried, whatever the real face does.", "method": {"r²SCAN+rVV10": "Plane-wave PAW in the DFT code, with a cutoff of 450 eV (the middle of a smooth one), 3 × 3 k-points centred on Γ, Gaussian smearing of 0.15 eV extrapolated to zero, and a dipole correction. Sites and saddles were run without spin, unless a test of each found a lower magnetic state. Each site and saddle is converged to 0.03 eV/Å on DFT's own forces, and each saddle's DFT curvature along its path is negative or nearly zero, unless a doubt says otherwise. Forces had an SCF tolerance of 1e-6 eV an atom, which is looser than the default. Each energy had the default, and the program's search for lower electronic states.", "PBEsol": "Converged in the same way at its own lattice constant (+0.6%), with a cutoff of 420 eV. r²SCAN+rVV10's points didn't give its barriers, so it had a search of its own, from those paths.", "RPBE": "Converged in the same way at its own lattice constant (+1.9%), with a cutoff of 420 eV. r²SCAN+rVV10's points didn't give its barriers, so it had a search of its own, from those paths.", "search": "The learned potential PET-MAD-S v1.6.0, corrected to this case's 82 r²SCAN+rVV10 points, proposed the structures. From 22 unlike places it found 7 sites and traced 8 paths between sites, and 3 exchanges with one surface atom, of which DFT followed the lowest if it came within about 0.6 eV of the hops. Every energy here is DFT's, but which sites a saddle joins, and the stability of each point in other directions, rest on that corrected potential.", "left_out": "The energies have no zero-point or thermal part, and no spin–orbit coupling. The cell is neutral, and the surface has no defects but those named."}, "known_errors": ["Against 5 measured barriers along steps, r²SCAN+rVV10's median error is 35% (0.27 eV), and against 10 measured Ehrlich–Schwoebel barriers it is 0.15 eV (120% of their mean size), with 0.68 eV the worst. PBEsol's are 39% and 136%, and RPBE's 30% and 98%. Always guessing the median measured value would err by 18% and 0.05 eV (44%), so both miss our marks. It was noticed afterwards that one measured descent probably counts from a trap at the step's brink. Counted so, r²SCAN+rVV10's median error falls to 0.10 eV (85%), which still misses. Real steps have kinks, at which descent can be easier. On flat faces, mostly of metals, r²SCAN+rVV10's barriers have a median error of 26% against 87 measurements, which misses our mark of 20%.", "Against 26 measured adsorption energies of metal atoms, nearly all on metals, r²SCAN+rVV10's median error is 26% (0.53 eV; always guessing the measured median gives 15%), and it binds too strongly in 21. That misses our mark of 10%.", "A harder search from other starts, begun on another potential, was made for 7 random cases of this sort (1 slower one had not ended, and may do worse). It changed none of 27 barriers by over 0.03 eV, and 1 more had a value in only one of the searches. Rearranged structures are only met by chance, and it met one over 0.1 eV below the usual search's lowest in none of those cases.", "In 4 random cases at steps, one more layer with a finer k-mesh and more vacuum changed barriers by a mean of 0.02 eV (4% of their mean size) and at most 0.05 eV, and adsorption energies by a mean of 0.01 eV (1% or less of their mean size) and at most 0.01 eV. It changed one case's Ehrlich–Schwoebel barriers by more, from +0.09 to -0.06 eV by a hop, and from -0.07 to -0.16 by exchange. Wider terraces weren't tried. "], "meanings": "An adsorption energy is from the clean slab and the free atom, and is negative where the atom binds. The terrace's hop runs along the step, between the first and second rows behind the edge's own. A barrier for descending counts from the lowest site at the brink, or from the terrace's if the brink has none. An Ehrlich–Schwoebel barrier is the descent's saddle less that of the terrace's hop. In an exchange the adatom takes the place of an atom of the edge, and pushes it out to the step's foot. Exchange on the terrace and along the foot isn't covered, though on some (100) faces it is the terrace's easier move.", "doubts": ["Some of these results are doubtful; see the notes after them."], "energies_eV": {"barrier for hopping on the terrace": {"r²SCAN+rVV10": 0.061, "PBEsol": 0.057, "RPBE": 0.065}, "barrier for hopping along the step's foot": {"r²SCAN+rVV10": 0.228, "PBEsol": 0.211, "RPBE": 0.184}, "barrier for descending by a hop": {"r²SCAN+rVV10": 0.594, "PBEsol": 0.575, "RPBE": 0.482}, "Ehrlich–Schwoebel barrier, by a hop": {"r²SCAN+rVV10": 0.667, "PBEsol": 0.634, "RPBE": 0.564}, "barrier for descending by exchange": {"r²SCAN+rVV10": 0.018, "PBEsol": 0.05, "RPBE": 0.024}, "Ehrlich–Schwoebel barrier, by exchange": {"r²SCAN+rVV10": 0.091, "PBEsol": 0.11, "RPBE": 0.106}, "energy at the step's foot, from the terrace": {"r²SCAN+rVV10": -0.551, "PBEsol": -0.538, "RPBE": -0.423}, "adsorption energy at the step's foot": {"r²SCAN+rVV10": -3.356, "PBEsol": -3.452, "RPBE": -2.85}, "adsorption energy in the rearranged structure": {"r²SCAN+rVV10": -4.121}}, "agreement_between_methods": ["The barrier for hopping along the step's foot spans 0.044 eV among these 3 methods, or 21% of their mean size.", "The adsorption energy at the step's foot spans 0.602 eV among these 3 methods, or 19% of their mean size.", "Of descent by a hop and descent by exchange, descent by exchange is lower in r²SCAN+rVV10, PBEsol and RPBE.", "They agree on the sign of each energy that more than one of them gives."], "rates_per_second": {"about": "At 25, 100, 250 and 400 °C, for crossing one copy of that saddle from the site that its barrier counts from, by transition-state theory with no tunnelling or recrossing. Every method takes r²SCAN+rVV10's prefactors, which treat the adatom alone, on a held slab, as a quantum harmonic oscillator. The prefactors haven't been checked against measurements, and an error of 0.1 eV in a barrier changes a rate 49-fold at 25 °C and 5.6-fold at 400 °C.", "hopping on the terrace": {"prefactor": "3.6e12, 3.6e12, 3.6e12, 3.6e12 (assumed to be that for hopping along the step's foot, so these rates may be tenfold off or more)", "note": "The barrier is under 3 kT from 25 °C in r²SCAN+rVV10, PBEsol and RPBE. The motion is then no longer by separate hops, and the rate is only a scale.", "r²SCAN+rVV10": "3.3e11, 5.4e11, 9.3e11, 1.3e12", "PBEsol": "3.9e11, 6.1e11, 1.0e12, 1.3e12", "RPBE": "2.8e11, 4.7e11, 8.5e11, 1.2e12", "fastest_over_slowest": "1.4, 1.3, 1.2, 1.1"}, "hopping along the step's foot": {"prefactor": "3.6e12, 3.6e12, 3.6e12, 3.6e12 (from vibrations of 4.4, 5.8 and 6.8 THz at the site, and 5.8 and 8.4 THz across the saddle)", "r²SCAN+rVV10": "5.0e8, 3.0e9, 2.3e10, 7.0e10", "PBEsol": "9.7e8, 5.1e9, 3.3e10, 9.4e10", "RPBE": "2.8e9, 1.2e10, 6.1e10, 1.5e11", "fastest_over_slowest": "5.5, 3.9, 2.7, 2.1"}, "descending by a hop": {"prefactor": "1.1e13, 1.1e13, 1.1e13, 1.1e13 (from vibrations of 3.0, 4.8 and 6.0 THz at the site, and 1.4 and 5.7 THz across the saddle)", "r²SCAN+rVV10": "1.0e3, 1.0e5, 2.0e7, 3.8e8", "PBEsol": "2.1e3, 1.9e5, 3.1e7, 5.3e8", "RPBE": "7.9e4, 3.4e6, 2.5e8, 2.6e9", "fastest_over_slowest": "78, 33, 12, 6.9"}, "descending by exchange": {"prefactor": "3.6e12, 3.6e12, 3.6e12, 3.6e12 (assumed to be that for hopping along the step's foot, so these rates may be tenfold off or more)", "note": "The barrier is under 3 kT from 25 °C in r²SCAN+rVV10, PBEsol and RPBE. The motion is then no longer by separate hops, and the rate is only a scale.", "r²SCAN+rVV10": "1.8e12, 2.0e12, 2.4e12, 2.6e12", "PBEsol": "5.1e11, 7.6e11, 1.2e12, 1.5e12", "RPBE": "1.4e12, 1.7e12, 2.1e12, 2.4e12", "fastest_over_slowest": "3.5, 2.7, 2, 1.7"}}, "sites_and_saddles_in_r²SCAN+rVV10": {"terrace site": {"nearest_neighbours_A": "1 Al at 2.58, 1 Al at 2.60, 1 Al at 2.86, 1 Al at 2.95", "distance_beyond_the_edge's_row_A": -3.48, "height_over_the_edge's_row_A": 1.98, "most_displaced_atom_of_the_slab": "Al, by 0.36 Å", "adatom's_Hirshfeld_moment_muB": 0.0, "change_in_the_work_function_eV": 0.07, "atoms_around_the_adatom_A": "Al 0.00 0.00 0.00; Al 0.75 1.05 -2.24; Al -0.89 -1.75 -1.70; Al 1.93 -1.41 -1.58; Al -2.04 0.85 -1.96; Al 0.61 -4.00 -1.25; Al 3.56 0.92 -2.14; Al -0.74 3.30 -2.62"}, "saddle on the terrace": {"energy_over_the_terrace_site_eV": 0.061, "nearest_neighbours_A": "1 Al at 2.62, 1 Al at 2.65, 1 Al at 2.69", "distance_beyond_the_edge's_row_A": -3.82, "height_over_the_edge's_row_A": 2.09, "most_displaced_atom_of_the_slab": "Bi, by 0.33 Å", "adatom's_Hirshfeld_moment_muB": 0.0, "change_in_the_work_function_eV": 0.08, "adatom's_rough_share_of_the_motion_along_the_path": 0.59, "atoms_around_the_adatom_A": "Al 0.00 0.00 0.00; Al -0.10 -1.97 -1.73; Al 1.37 0.62 -2.18; Al -1.51 0.57 -2.16; Al 2.71 -1.80 -1.70; Al -2.90 -1.83 -1.74; Al -0.09 2.94 -2.65"}, "site at the brink": {"energy_over_the_terrace_site_eV": 0.135, "nearest_neighbours_A": "1 Al at 2.68, 1 Al at 2.71, 1 Al at 2.77, 1 Bi at 3.03", "distance_beyond_the_edge's_row_A": -1.49, "height_over_the_edge's_row_A": 2.15, "most_displaced_atom_of_the_slab": "Bi, by 0.86 Å", "adatom's_Hirshfeld_moment_muB": 0.0, "change_in_the_work_function_eV": 0.05, "atoms_around_the_adatom_A": "Al 0.00 0.00 0.00; Al 1.43 0.47 -2.22; Al -0.12 -1.99 -1.83; Al -1.38 0.53 -2.34; Bi -2.70 -1.28 -0.52; Bi 2.94 -1.99 -1.23; Al 0.04 2.86 -2.69"}, "saddle of the descent by a hop": {"energy_over_the_terrace_site_eV": 0.728, "nearest_neighbours_A": "1 Al at 2.67, 1 Bi at 3.20, 1 Bi at 3.31", "distance_beyond_the_edge's_row_A": 0.71, "height_over_the_edge's_row_A": 2.42, "most_displaced_atom_of_the_slab": "Bi, by 0.18 Å", "adatom's_Hirshfeld_moment_muB": 0.0, "change_in_the_work_function_eV": 0.01, "adatom's_rough_share_of_the_motion_along_the_path": 0.96, "atoms_around_the_adatom_A": "Al 0.00 0.00 0.00; Al -0.06 0.18 -2.66; Bi 2.72 0.29 -1.66; Bi -2.84 0.29 -1.66; Al 1.34 2.57 -2.97; Al -1.44 2.57 -2.98"}, "saddle of the descent by exchange": {"energy_over_the_terrace_site_eV": 0.152, "nearest_neighbours_A": "1 Al at 2.67, 2 Al at 2.75, 1 Bi at 3.42, 1 Bi at 3.44", "distance_beyond_the_edge's_row_A": -1.32, "height_over_the_edge's_row_A": 2.12, "most_displaced_atom_of_the_slab": "Al, by 0.19 Å", "adatom's_Hirshfeld_moment_muB": 0.0, "change_in_the_work_function_eV": 0.08, "adatom's_rough_share_of_the_motion_along_the_path": 0.08, "atoms_around_the_adatom_A": "Al 0.00 0.00 0.00; Al 0.01 -1.88 -1.90; Al -1.39 0.67 -2.27; Al 1.40 0.67 -2.27; Bi -2.82 -1.64 -1.03; Bi 2.84 -1.65 -1.03; Al 0.01 3.04 -2.70"}, "site at the step's foot": {"energy_over_the_terrace_site_eV": -0.551, "nearest_neighbours_A": "2 Al at 2.70, 1 Al at 2.74, 1 Al at 2.79, 1 Bi at 2.87", "distance_beyond_the_edge's_row_A": 2.53, "height_over_the_edge's_row_A": -0.0, "most_displaced_atom_of_the_slab": "Bi, by 0.31 Å", "adatom's_Hirshfeld_moment_muB": 0.0, "change_in_the_work_function_eV": 0.04, "atoms_around_the_adatom_A": "Al 0.00 0.00 0.00; Al 0.20 -2.09 -1.70; Al -1.28 0.32 -2.36; Al -1.19 2.42 -0.51; Al 1.63 0.38 -2.23; Bi 1.64 2.31 0.47; Al -2.63 -2.08 -1.81; Al 0.20 2.73 -2.89; Al 3.01 -2.08 -1.83"}, "saddle along the step's foot": {"energy_over_the_terrace_site_eV": -0.323, "nearest_neighbours_A": "1 Al at 2.57, 1 Al at 2.65, 1 Bi at 2.74", "distance_beyond_the_edge's_row_A": 3.05, "height_over_the_edge's_row_A": -0.16, "most_displaced_atom_of_the_slab": "Bi, by 0.65 Å", "adatom's_Hirshfeld_moment_muB": 0.0, "change_in_the_work_function_eV": 0.05, "adatom's_rough_share_of_the_motion_along_the_path": 0.82, "atoms_around_the_adatom_A": "Al 0.00 0.00 0.00; Al 0.80 -1.66 -1.79; Al -0.76 0.98 -2.35; Bi -0.73 2.55 0.71; Al -2.03 -1.47 -1.68; Al 2.09 0.80 -2.12; Al 1.93 2.97 -0.40; Al -0.68 -3.92 -1.32"}, "rearranged structure": {"energy_over_the_terrace_site_eV": -1.316, "nearest_neighbours_A": "1 Al at 2.67, 1 Al at 2.75, 1 Al at 2.76, 1 Al at 2.77, 1 Al at 2.82, 1 Al at 2.83, 1 Bi at 2.85, 1 Al at 2.87", "distance_beyond_the_edge's_row_A": -0.07, "height_over_the_edge's_row_A": 0.06, "most_displaced_atom_of_the_slab": "Bi, by 2.62 Å, with its neighbours 1 Al at 2.83, 1 Al at 2.85, 1 Al at 3.01, 1 Al at 3.02, 1 Al at 3.19 Å", "adatom's_Hirshfeld_moment_muB": 0.0, "change_in_the_work_function_eV": -0.02, "atoms_around_the_adatom_A": "Al 0.00 0.00 0.00; Al -2.67 -0.06 0.00; Al -1.38 2.33 -0.48; Al 1.43 2.31 -0.48; Al -1.35 0.18 -2.41; Al 2.82 0.03 -0.03; Al 1.45 0.18 -2.43; Bi 1.47 -2.29 0.84; Al 0.03 -2.22 -1.82; Al 0.04 2.59 -2.89; Al -2.77 -2.23 -1.76; Al 2.90 -2.23 -1.81"}}, "clean_surface": {"work_function_eV": {"r²SCAN+rVV10": 4.13, "PBEsol": 4.09, "RPBE": 3.94}}, "free_atom": {"moment_muB": {"r²SCAN+rVV10": 1.0, "PBEsol": 1.0, "RPBE": 1.0}}, "notes_on_the_results": {"doubts": ["The search met a structure in which the atom has gone beneath the surface, or displaced or reacted with its atoms, and which is 0.77 eV lower in r²SCAN+rVV10, 0.63 eV lower in PBEsol and 0.63 eV lower in RPBE. So any barriers are those of a metastable adatom, and the barrier to that structure, which wasn't calculated, may be lower."]}, "run_times": ["r²SCAN+rVV10 relaxation of a bulk metal in the DFT code (1 atoms): 7 s on 8 vCPUs (AMD EPYC).", "r²SCAN+rVV10 relaxation of a clean slab (80 atoms): 158 s on 16 vCPUs (AMD EPYC).", "search for sites and paths on the learned potential PET-MAD-S v1.6.0 (81 atoms): 367 s on 8 vCPUs (Intel Xeon).", "r²SCAN+rVV10 single points that steer the search in the DFT code, 13 runs (81 atoms): 11 to 16 s each on one H100.", "search for sites and paths on the learned potential PET-MAD-S v1.6.0, corrected to the DFT points so far, 13 runs (81 atoms): 377 to 1,554 s each on 8 vCPUs (AMD EPYC, Intel Xeon).", "r²SCAN+rVV10 points that settle a minimum, and its search for lower states, in the DFT code, 5 runs (81 atoms): 28 to 35 s each on one H100.", "r²SCAN+rVV10 points that settle a saddle, and its search for lower states, in the DFT code, 8 runs (81 atoms): 33 to 76 s each on one H100.", "r²SCAN+rVV10 single point of a clean slab, with the search for lower states, in the DFT code (80 atoms): 16 s on one H100.", "r²SCAN+rVV10 states of a free atom in the DFT code (1 atoms): 222 s on 8 vCPUs (AMD EPYC).", "r²SCAN+rVV10 single points for the adatom's vibrations in the DFT code, 6 runs (81 atoms): 16 to 25 s each on one H100.", "PBEsol relaxation of a bulk metal in the DFT code (1 atoms): 5 s on 8 vCPUs (AMD EPYC).", "PBEsol relaxation of a clean slab, 2 runs (80 atoms): 12 to 17 s each on one H100.", "PBEsol single point of a clean slab, with the search for lower states, in the DFT code (80 atoms): 17 s on one H100.", "PBEsol states of a free atom in the DFT code (1 atoms): 65 s on 8 vCPUs (AMD EPYC).", "PBEsol points that settle a minimum, and its search for lower states, in the DFT code, 5 runs (81 atoms): 25 to 42 s each on one H100.", "PBEsol points that settle a saddle, and its search for lower states, in the DFT code, 8 runs (81 atoms): 26 to 66 s each on one H100.", "PBEsol single points that steer the search in the DFT code, 6 runs (81 atoms): 11 to 16 s each on one H100.", "RPBE relaxation of a bulk metal in the DFT code (1 atoms): 6 s on 8 vCPUs (AMD EPYC).", "RPBE relaxation of a clean slab, 2 runs (80 atoms): 13 to 18 s each on one H100.", "RPBE single point of a clean slab, with the search for lower states, in the DFT code (80 atoms): 15 s on one H100.", "RPBE states of a free atom in the DFT code (1 atoms): 41 s on 8 vCPUs (AMD EPYC).", "RPBE points that settle a minimum, and its search for lower states, in the DFT code, 6 runs (81 atoms): 23 to 54 s each on one H100.", "RPBE points that settle a saddle, and its search for lower states, in the DFT code, 9 runs (81 atoms): 27 to 46 s each on one H100.", "RPBE single points that steer the search in the DFT code, 5 runs (81 atoms): 11 to 19 s each on one H100.", "search for sites and paths on the learned potential PET-MAD-S v1.6.0, corrected to the DFT points so far (81 atoms): 867 s on 16 vCPUs (AMD EPYC)."]}